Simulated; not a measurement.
{"formula": "BaB2C2", "space_group": "I4/mcm", "property": "relaxed structure and formation energy", "method": {"name": "r²SCAN", "program": "dft", "known_error": "On alloys and other crystals with few anions or none in our tests, it missed measured formation enthalpies by 0.05 eV per atom and volumes by 1.5% on average. Its competing phases and elements may have used one too. Put on one zero, their energies agreed within 0.13 meV per atom in nine of ten, but about one magnetic run in fifty ended in another state."}, "notes": ["A learned potential took the relaxation's first steps, and DFT finished it. No distortion of lower symmetry was looked for, except any that an order of spins or orbitals brings, so the crystal may be unstable against one.", "The hull is built from a list of measured and predicted phases of these elements, in the same method. Most of those were relaxed by a learned potential and then loosely by DFT, which in a few left the potential's cell as it was.", "The formation energy is relative to bcc Ba, α-rhombohedral B and graphite.", "Our list of phases has no other structure of this formula, so none was compared."], "caution": "Some of these results are doubtful; see the notes after them.", "values": {"formation_energy_eV_per_atom": -0.3, "energy_above_hull_meV_per_atom": 29, "cohesive_energy_eV_per_atom": 6.23, "band_gap_eV": 0.13, "gap_is_direct": false, "least_direct_gap_eV": 0.29, "density_g_per_cm3": 4.57, "volume_Å3_per_atom": 13.3, "magnetic_order": "none", "dimensions_of_bonding": 3, "is_polar": false, "nearest_neighbours_Å": {"B–C": 1.55, "Ba–C": 3.05}, "neighbours": {"Ba": "8 C at 3.05 Å", "B": "3 C (1 at 1.55 and 2 at 1.62 Å)", "C": "3 B (1 at 1.55 and 2 at 1.62 Å) and 4 Ba at 3.05 Å"}, "shortest_distances_of_other_pairs_Å": {"Ba–B": 3.08, "Ba–Ba": 3.84}, "lowest_mixture_of_other_formulas": [{"formula": "BaBC5", "space_group": "Amm2", "share_of_atoms": 0.56, "formation_energy_eV_per_atom": -0.253, "structure_is_from": "our own calculations"}, {"formula": "BaB6", "space_group": "Pm-3m", "share_of_atoms": 0.373, "formation_energy_eV_per_atom": -0.503, "structure_is_from": "the Materials Project"}, {"formula": "Ba", "share_of_atoms": 0.067}], "energy_above_that_mixture_meV_per_atom": 29}, "structure": {"cell": {"a": 5.424, "c": 9.043}, "sites": [["Ba", "4a", 0, 0, 0.25], ["B", "8h", 0.1403, 0.6403, 0], ["C", "8h", 0.3425, 0.8425, 0]], "relaxed_in": "r²SCAN", "before_relaxation": {"source": "a calculated one from the Open Quantum Materials Database", "space_group": "I4/mcm", "cell": {"a": 5.444, "c": 9.043}, "sites": [["Ba", "4a", 0, 0, 0.25], ["B", "8h", 0.1406, 0.6406, 0], ["C", "8h", 0.3427, 0.8427, 0]]}}, "notes_on_the_results": {"notes": ["With a gap as narrow as this crystal's, r²SCAN can put the wrong valley lowest, as it does in Ge.", "Through its 8 C, Ba shares faces with 2 Ba, edges with 4 Ba and 8 B, and corners with 8 Ba and 8 B. Through its 3 C, B shares edges with 4 Ba and 1 B, and corners with 4 Ba and 4 B (B–C–B 138°).", "The relaxed crystal is itself among the listed phases, one built by analogy with a form of CaB₂C₂.", "No moments survive from a start with parallel spins.", "The band gap is indirect, from a point near k = (0.21, 0.21, 0) to the zone-boundary point k = (0, 0, 1). The least direct gap lies at the zone-boundary point k = (0, 0, 1). Here k is in the reciprocal axes of the conventional cell.", "In r²SCAN, a gap as narrow as this crystal's is often half the real one, or less."]}, "run_times": {"relaxation_and_ground_state": ["The learned potential PET-MAD, first guess at the structure, which DFT may not use (10 atoms): 15 s on 4 vCPUs (Intel Xeon).", "r²SCAN single point, 4 runs (10 atoms): from 6 s (5×5×5 k-mesh, light settings) to 10 s (5×5×5 k-mesh, spin-polarised, light settings) on 4 vCPUs (AMD EPYC), summing to 33 s.", "r²SCAN relaxation (10 atoms, 128 k-points, 6 steps): 13 s on 4 vCPUs (AMD EPYC).", "r²SCAN single point with band energies, 2 runs (10 atoms, 200 k-points): 8 s (bands at 10 k-points) and 12 s (bands at 91 k-points) on 4 vCPUs (AMD EPYC).", "Together these used 5.4 vCPU-minutes."]}}